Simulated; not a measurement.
{"formula": "TiNi4As2", "space_group": "P4_2/mnm", "property": "electric field gradients and quadrupole couplings", "method": {"name": "r²SCAN", "program": "our DFT code", "known_error": "In our tests on 74 crystals, none a known magnet or with a U, 83 quadrupole couplings lay typically 10% from the measured ones, but small ones can be far off, and in four salts with nearly degenerate d orbitals Fe's Mössbauer splittings were mostly 1.6 to 3 times too large."}, "notes": ["The gradients are for atoms at rest. Vzz is the tensor's principal value of largest size. A coupling is the size of eQVzz/h, for the isotope's tabulated quadrupole moment Q (Stone, IAEA, INDC(NDS)-0833, 2021).", "The gradient at Ni is less sure than the known error says. In our repeats of gradients over 0.3 × 10²¹ V/m² that passed our other checks, our DFT code's and VASP's sizes differed by over a quarter at 17 of 48 sites of Ni and 12 of 44 of Ir, against 4% of all others.", "The gradients are those of the magnetic state, whose order, uneven filling of the orbitals or slight distortion can give a site a gradient or an asymmetry that the structure's symmetry forbids. Where it makes a site's atoms differ, the largest is given. An NQR line leaves out the hyperfine field of that order, which would split it."], "caution": "Some of these results are doubtful; see the notes after them.", "structure": {"cell": {"a": 6.916, "c": 3.705}, "sites": [["Ti", "2a", 0, 0, 0], ["Ni", "8i", 0.1558, 0.5907, 0], ["As", "4f", 0.2834, 0.2834, 0]], "relaxed_in": "r²SCAN", "starting_structure": "a guess, made by putting other elements into another crystal's structure, and relaxing or resizing it with learned potentials"}, "values": {"sites": {"Ti": {"Vzz_1e21_V_per_m2": -1.34, "asymmetry": 0.18, "isotope": "49Ti", "quadrupole_coupling_size_MHz": 8.02, "highest_NQR_line_MHz": 1.71}, "Ni": {"Vzz_1e21_V_per_m2": -2.31, "asymmetry": 0.65, "isotope": "61Ni", "quadrupole_coupling_size_MHz": 9.05, "highest_NQR_line_MHz": 4.83}, "As": {"Vzz_1e21_V_per_m2": -2.32, "asymmetry": 0.36, "Vzz_axis": "along c", "isotope": "75As", "quadrupole_coupling_size_MHz": 17.5, "highest_NQR_line_MHz": 8.92}}}, "ground_state": {"method": "r²SCAN", "program": "our DFT code", "energy_above_hull_meV_per_atom": 42, "magnetic_order": "ferromagnetic"}, "notes_on_the_results": {"notes": ["By Löwdin's projections, As's p orbital along the axis of Vzz holds 1.33 electrons, and the two across it 1.32 each on average. These counts move charge from anions to cations, so they compare only between sites with like neighbours, and to about 0.03 electron. In our tests an imbalance of under 0.2 electron followed the gradient poorly.", "At Ti and Ni, a coarser mesh of k-points may change the gradient by up to a quarter, or by 0.04 × 10²¹ V/m² where it is small.", "The remaining notes are on the crystal's structure and ground state.", "DFT often gives a metal weak moments that the real one lacks, so this one's may not be real."]}, "run_times": {"this_property": ["Our DFT code, r²SCAN single point with electric field gradients, 2 runs (14 atoms, spin-polarised): 39 s (450 k-points) and 44 s (1,078 k-points) on 16 vCPUs.", "Our DFT code, r²SCAN single point (14 atoms, 504 k-points, spin-polarised): 32 s on 16 vCPUs (AMD EPYC).", "Together these used 31 vCPU-minutes."]}}